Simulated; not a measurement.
{"formula": "Bi12GeO20", "space_group": "I23", "property": "the electronic and static permittivities, Born charges and optical vibrations at Γ", "method": {"name": "the dielectric response, starting from the crystal as relaxed in HSEsol", "program": "our DFT code", "run_in": "HSEsol", "as_run": ["Our DFT code calculated the response to a field and the vibrations at Γ by perturbation theory in HSEsol, for the relaxed crystal. The force constants come from a coarser k-mesh than usual, and are corrected by the change that r²SCAN shows between the two."], "by_quantity": ["birefringence: HSEsol, of the electrons alone, at long wavelengths; in size", "refractive index: HSEsol, of the electrons alone, at long wavelengths"], "in_general": "Perturbation theory gives the electronic permittivity and, except in most magnets, the Born charges. Where it can't take the ground state's functional, another stands in. Harmonic vibrations give the ions' part. Against measurements, r²SCAN's electronic permittivity was typically 5% off (HSE06's 2%), at worst 31% high or 66% low, and the top frequency 3%. Across 120 crystals, r²SCAN's static permittivity was typically 4% off below 20, and 21% above. Our DFT code gives the electrons' response and force constants. A repeat uses VASP. Our own scripts take slopes where runs give only forces or Berry phases, impose symmetry and sum rules, find the modes, and apply Gonze and Lee's formulas."}, "notes": ["Our DFT code calculated the response to a field and the vibrations at Γ by perturbation theory in HSEsol, for the relaxed crystal. The force constants come from a coarser k-mesh than usual, and are corrected by the change that r²SCAN shows between the two."], "values": {"electronic_permittivity": 5.42, "static_permittivity": 35.3, "refractive_index": 2.329, "birefringence": 0, "lowest_optical_vibration_at_Γ_in_cm⁻¹": 47, "highest_vibration_at_Γ_without_the_longitudinal_shift_in_cm⁻¹": 735, "highest_vibration_at_Γ_with_the_longitudinal_shift_in_cm⁻¹": 735}, "structure": {"cell": {"a": 10.074}, "sites": [["Bi", "24f", 0.0165, 0.1753, 0.6809], ["Ge", "2a", 0, 0, 0], ["O", "8c", 0.1008, 0.1008, 0.1008], ["O", "8c", 0.3058, 0.3058, 0.3058], ["O", "24f", 0.0129, 0.3659, 0.252]], "relaxed_in": "HSEsol", "starting_structure": "a measured one from the Crystallography Open Database"}, "notes_on_the_results": {"notes": ["Electronic permittivity ε∞, with the ions held: 5.42. Well below the gap and above the vibrations, the mean gives a refractive index of 2.329.", "Born charges in e, as means over directions: Bi +4.31 (principal values +3.43, +4.42 and +5.07), Ge +3.30, O1 −2.64, O2 −2.85 (principal values −3.64, −3.64 and −1.27), O3 −2.75 (principal values −4.07, −2.57 and −1.61).", "Static permittivity, with the ions free and the cell held: 35.3. Of the 29.9 that the ions add to the mean, 7.23 comes from the vibration at 106 cm⁻¹ (kinetic energy 58% Bi, 29% O and 12% Ge), 3.97 from that at 124 cm⁻¹ (39% Bi, 33% O and 28% Ge) and 3.37 from that at 47 cm⁻¹ (94% Bi). The polar vibrations' mean frequency, weighted by what each adds and taken over inverse squares, is 86 cm⁻¹.", "Optical vibrations at Γ, without the longitudinal shift, run from 47 to 735 cm⁻¹, and number 96. The lowest one's kinetic energy is 94% Bi, and the highest one's 100% O. With the field that a long polar wave brings, the polar vibrations reach 712 cm⁻¹ at most, so the highest frequency is still the 735 of one that isn't polar."]}, "run_times": {"this_calculation": ["Our DFT code, HSEsol DFPT Γ-point phonons with their ground state (33 atoms, 2×2×2 k-mesh): 16 min on 32 vCPUs (AMD EPYC).", "Our DFT code, r²SCAN DFPT Γ-point phonons with their ground state, 2 runs (33 atoms): 3.7 min (2×2×2 k-mesh) and 6.8 min (3×3×3 k-mesh) on 16 vCPUs (AMD EPYC).", "Our DFT code, HSEsol single point (33 atoms, 2×2×2 k-mesh): 42 s on 16 vCPUs (AMD EPYC).", "Our DFT code, HSEsol DFPT permittivity and Born charges with their ground state, 2 runs (33 atoms): 10 min (3×3×3 k-mesh) and 11 min (2×2×2 k-mesh) on 32 vCPUs (AMD EPYC).", "Our DFT code, r²SCAN DFPT permittivity and Born charges with their ground state, 2 runs (33 atoms): 67 s (2×2×2 k-mesh) and 2.4 min (3×3×3 k-mesh, 4×4×4 k-mesh for the field's response in a reduced basis) on 16 vCPUs.", "Together these used 24 vCPU-hours."]}}